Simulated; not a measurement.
{"formula": "MgCo6GaC2", "space_group": "Fm-3m", "property": "relaxed structure and formation energy", "method": {"name": "r²SCAN", "program": "dft", "known_error": "On magnetic metals in our tests, it missed measured formation enthalpies by 0.08 eV per atom and volumes by 2% on average. Its competing phases and elements may have used any of our builds. Put on one zero, their energies agreed within 0.13 meV per atom in nine of ten, but about one magnetic run in fifty ended in another state."}, "notes": ["A learned potential took the relaxation's first steps, and DFT finished it. No distortion of lower symmetry was looked for, except any that an order of spins or orbitals brings, so the crystal may be unstable against one.", "The hull is built from a list of measured and predicted phases of these elements, in the same method. Most of those were relaxed by a learned potential and then loosely by DFT, which in a few left the potential's cell as it was.", "In our tests the cohesive energies of 22 transition metals missed by 0.4 eV per atom on average, and a compound carries its elements' errors in proportion.", "The states at the Fermi level are averaged over about 0.1 eV.", "Our list of phases has no other structure of this formula, so none was compared.", "r²SCAN puts the magnetic metals Cr, Fe and Co too low in energy beside many of their compounds, so one that has been made can seem unstable, most of all where that element is among its competing phases. In our tests, the formation energies of CoSb, Co₂P, Zr₂Co, HfCo₂, FeGe, FeSi and Cr₃Si lay about 0.1 to 0.2 eV per atom above measured ones, but those of Pt's alloys with Cr or Fe (CrPt₃, FePt, FePt₃ and Fe₃Pt) lay about as far below.", "r²SCAN can give a metal moments that are too large, or that the real one lacks, and can choose the wrong order."], "structure": {"cell": {"a": 7.494}, "sites": [["Mg", "4a", 0, 0, 0], ["Co", "24d", 0, 0.25, 0.25], ["Ga", "4b", 0.5, 0.5, 0.5], ["C", "8c", 0.25, 0.25, 0.25]], "relaxed_in": "r²SCAN", "before_relaxation": {"source": "a calculated one, made by putting other elements into a structure from the Materials Project or the Crystallography Open Database and relaxing it with the learned potential PET-OMat", "space_group": "Fm-3m", "cell": {"a": 7.493}, "sites": [["Mg", "4a", 0, 0, 0], ["Co", "24d", 0, 0.25, 0.25], ["Ga", "4b", 0.5, 0.5, 0.5], ["C", "8c", 0.25, 0.25, 0.25]]}}, "values": {"formation_energy_eV_per_atom": 0.038, "energy_above_hull_meV_per_atom": 100, "cohesive_energy_eV_per_atom": 4.78, "band_gap_eV": 0.0, "states_at_fermi_level_per_eV_per_atom": 0.34, "unenhanced_sommerfeld_coefficient_mJ_per_K2_per_mol_of_atoms": 0.79, "density_g_per_cm3": 7.44, "volume_Å3_per_atom": 10.52, "magnetic_order": "ferromagnetic", "kind_of_order_is_decided_in_this_method": true, "net_moment_μB_per_formula_unit": 5.61, "dimensions_of_bonding": 3, "is_polar": false, "nearest_neighbours_Å": {"Co–C": 1.87, "Co–Ga": 2.65, "Mg–Co": 2.65}, "neighbours": {"Mg": "12 Co at 2.65 Å [cuboctahedron]", "Co": "2 C at 1.87 Å (180° apart), 2 Mg at 2.65 Å, 8 Co at 2.65 Å and 2 Ga at 2.65 Å", "Ga": "12 Co at 2.65 Å [cuboctahedron]", "C": "6 Co at 1.87 Å [CCo₆ octahedron]"}, "shortest_distances_of_other_pairs_Å": {"Mg–Ga": 3.75}, "lowest_mixture_of_other_formulas": [{"formula": "Co", "share_of_atoms": 0.4}, {"formula": "Mg2Co3Ga", "space_group": "R-3m", "share_of_atoms": 0.3, "formation_energy_eV_per_atom": -0.141, "structure_is_from": "our own calculations"}, {"formula": "C", "share_of_atoms": 0.2}, {"formula": "CoGa", "space_group": "Pm-3m", "share_of_atoms": 0.1, "formation_energy_eV_per_atom": -0.189, "structure_is_from": "the Materials Project"}], "energy_above_that_mixture_meV_per_atom": 100}, "notes_on_the_results": {"notes": ["The formation energy is relative to hcp Mg, ferromagnetic fcc Co (lower in r²SCAN than its usual form), α-Ga and graphite."]}, "run_times": {"relaxation_and_ground_state": ["r²SCAN single point, 8 runs (10 atoms): from 5 s (432 k-points, spin-polarised, light settings) to 17 s (7×7×7 k-mesh, spin-polarised, light settings) on 4 vCPUs, summing to 81 s.", "r²SCAN single point, 9 runs (20 atoms, spin-polarised): from 10 s (216 k-points, light settings) to 28 s (512 k-points) on 16 vCPUs (AMD EPYC), summing to 2.6 min.", "r²SCAN relaxation, 4 runs (spin-polarised): from 9 s (10 atoms, 7×7×7 k-mesh, 5 steps) to 27 s (20 atoms, 196 k-points, 6 steps) on 16 vCPUs (AMD EPYC), summing to 74 s.", "r²SCAN single point with band energies (10 atoms, 1,024 k-points, bands at 83 k-points, spin-polarised): 7 s on 16 vCPUs (AMD EPYC).", "Together these used 69 vCPU-minutes."]}}